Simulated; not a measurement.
{"formula": "Zn8Al", "space_group": "I4/mmm", "property": "plasma frequency and Fermi velocity", "method": {"name": "r²SCAN", "program": "The DFT code and BoltzTraP2 26.3.1", "known_error": "In our tests on 28 metals, its plasma frequencies missed the measured ones by 13% in the median and were mostly too high, most of all in the magnets Fe and FeSn, at 1.7 and 2.6 times the measured."}, "notes": ["BoltzTraP2 interpolated the bands from 7017 irreducible k-points. The sums over the Fermi surface are at 300 K, without spin–orbit coupling. The plasma frequency is Drude's, unscreened. All electrons are taken to have one mean free path λ, which isn't calculated. Correlations that make electrons heavier are left out."], "values": {"plasma_frequency_eV": 10.41, "rms_fermi_velocity_1e5_m_per_s": 14.7, "resistivity_times_mean_free_path_1e-16_ohm_m2": 7.03, "lowest_plasma_frequency_eV": 10.24, "highest_plasma_frequency_eV": 10.74, "resistivity_times_mean_free_path_along_best_axis_1e-16_ohm_m2": 6.62, "resistivity_times_mean_free_path_along_worst_axis_1e-16_ohm_m2": 7.26}, "structure": {"cell": {"a": 8.231, "c": 3.875}, "sites": [["Zn", "8h", 0.3324, 0.3324, 0], ["Zn", "8i", 0.3343, 0, 0], ["Al", "2a", 0, 0, 0]], "relaxed_in": "r²SCAN", "starting_structure": "a calculated one from the Alexandria database"}, "ground_state": {"method": "r²SCAN", "program": "dft", "energy_above_hull_meV_per_atom": 34, "magnetic_order": "none"}, "notes_on_the_results": {"notes": ["The plasma frequency is 10.24 eV in the ab plane and 10.74 along c, with a root mean square of 10.41. On their own k-mesh, these sums have 0.28 states per eV and atom at the Fermi level.", "The resistivity times λ is 7.26 × 10⁻¹⁶ Ω m² in the ab plane and 6.62 along c, with a harmonic mean of 7.03."]}, "run_times": {"this_property": ["r²SCAN single point with band energies, 2 runs (9 atoms, 320 k-points): 13 s (bands at 78 k-points) and 21 s (bands at 159 k-points) on 4 vCPUs (AMD EPYC).", "r²SCAN single point with band energies, 20 runs (9 atoms, 320 k-points): from 10 s (bands at 499 k-points) to 18 s (bands at 320 k-points) on 16 vCPUs (AMD EPYC), summing to 4.6 min.", "BoltzTraP2, band interpolation and Boltzmann transport, 5 runs (9 atoms, 8 bands): from 10 s (159 irreducible k-points) to 50 s (2,418 irreducible k-points) on 4 vCPUs (AMD EPYC), summing to 1.8 min.", "BoltzTraP2, band interpolation and Boltzmann transport (9 atoms, 8 bands, 7,017 irreducible k-points): 3.9 min on 32 vCPUs (AMD EPYC).", "Together these used 3.4 vCPU-hours."]}}